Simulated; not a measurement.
{"formula": "Ba5Au2Sn", "space_group": "I4/mcm", "property": "electric field gradients and quadrupole couplings", "method": {"name": "r²SCAN", "program": "dft", "known_error": "These runs use the DFT code's usual PAW data, as the ground state did."}, "notes": ["The gradients are for atoms at rest. Vzz is the tensor's principal value of largest size. A coupling is the size of eQVzz/h, for the isotope's tabulated quadrupole moment Q (Stone, IAEA, INDC(NDS)-0833, 2021). A site's number counts its element's sites in the structure's order.", "Spin–orbit coupling is left out, which can move the gradients at and beside Au and Sn. In our tests it moved some heavy elements' by next to nothing, and Bi's in Bi₂Se₃ by over half.", "The gradients are those of the magnetic state, whose order, uneven filling of the orbitals or slight distortion can give a site a gradient or an asymmetry that the structure's symmetry forbids. Where it makes a site's atoms differ, the largest is given. An NQR line leaves out the hyperfine field of that order, which would split it."], "caution": "Some of these results are doubtful; see the notes after them.", "structure": {"cell": {"a": 8.943, "c": 15.824}, "sites": [["Ba", "4c", 0, 0, 0], ["Ba", "16l", 0.1698, 0.6698, 0.1411], ["Au", "8h", 0.3782, 0.8782, 0], ["Sn", "4a", 0, 0, 0.25]], "relaxed_in": "r²SCAN", "starting_structure": "a calculated one from the Alexandria database"}, "values": {"sites": {"Ba1": {"Vzz_1e21_V_per_m2": -3.84, "asymmetry": 0.0, "isotope": "137Ba", "quadrupole_coupling_size_MHz": 21.9, "highest_NQR_line_MHz": 10.9}, "Ba2": {"Vzz_1e21_V_per_m2": 4.07, "asymmetry": 0.95, "isotope": "137Ba", "quadrupole_coupling_size_MHz": 23.2, "highest_NQR_line_MHz": 13.3}, "Au": {"Vzz_1e21_V_per_m2": 16.3, "asymmetry": 0.94, "Vzz_axis": "along c", "isotope": "197Au", "quadrupole_coupling_size_MHz": 215, "highest_NQR_line_MHz": 122}, "Sn": {"Vzz_1e21_V_per_m2": -1.25, "asymmetry": 0.0}}}, "ground_state": {"method": "r²SCAN", "program": "dft", "energy_above_hull_meV_per_atom": 27, "magnetic_order": "ferromagnetic", "kind_of_order_is_decided_in_this_method": false}, "notes_on_the_results": {"notes": ["By Löwdin's projections in the DFT code, Au's d orbitals hold 9.70 electrons, and dxy + dx²−y² − (dxz + dyz)/2 − dz² is −0.01, with z along the axis of Vzz. These counts move charge from anions to cations, so they compare only between sites with like neighbours, and to about 0.03 electron. A positive imbalance makes Vzz more positive, but uneven p orbitals, which aren't counted, often outweigh it.", "The gradient at Au is less sure than the known error says. Those of linear gold(I) were 11 to 38% too small, and those of square-planar gold(III) up to 1.9 mm/s off, most of all where the measured one is near zero.", "At Ba1, Ba2 and Sn, a coarser mesh of k-points may change the gradient by up to a quarter, or by 0.04 × 10²¹ V/m² where it is small.", "Where the asymmetry is near 1, Vzz's sign and axis say little.", "The remaining notes are on the crystal's structure and ground state.", "The magnetic order is undecided, since no order with opposed spins was tried. DFT often gives a metal weak moments that the real one lacks, so this one's may not be real."]}, "run_times": {"this_property": ["r²SCAN single point with electric field gradients (16 atoms, 288 k-points, spin-polarised): 2.3 min on 16 vCPUs (Intel Xeon).", "r²SCAN single point with electric field gradients on a coarser k-mesh as a check (16 atoms, 144 k-points, spin-polarised): 2.3 min on 4 vCPUs (Intel Xeon).", "r²SCAN single point (16 atoms, 144 k-points, spin-polarised): 76 s on 16 vCPUs (AMD EPYC).", "Together these used 66 vCPU-minutes."]}}